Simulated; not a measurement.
{"material": "amorphous Hf₅₈Zr₂₈La₁₄ oxynitride with 44% N", "family": "amorphous high-κ oxides", "design": {"base": "Hf", "second": "La", "second_percent": 14, "third": "Zr", "third_percent": 28, "fourth": null, "fourth_percent": 0, "nitrogen": 44}, "nominal_atomic_percent": {"Hf": 22.46, "La": 5.42, "N": 26.96, "O": 34.31, "Zr": 10.84}, "method": "One cell of this glass, which learned potentials quenched from the melt and DFT then relaxed. One cell's values scatter about the glass's. Springs kept the hot anions from pairing. So fast a quench leaves more disorder than a real glass has, and the composition may really crystallise or unmix. VASP then calculated the cells in r²SCAN+rVV10 at one k-point, without spin. A cell counts as relaxed if no force is over 0.15 eV/Å. A learned potential proposes how the ions follow a strain or a field, and directions in which it slides are pinned. That can leave one cell's modulus a fifth too high. The moduli are Voigt's averages, an upper bound. Neighbours are counted within 1.32 times the cation's usual distance to its three nearest anions, and their means are over the cations. The mean bond length averages each kind of bond's median. The formation energy is from the elements' crystals and molecules, whose runs had their own cutoff and k-meshes, with no correction. The electrons' responses are plain r²SCAN's. The spectrum is of independent electrons on a finer mesh, with the empty bands raised by HSE06's shift. Tauc's line is fitted where α is 30,000 to 200,000 per cm, and no gap is given where it ends well below the cells' lowest transitions. The index is at 633 nm, from ε∞ in a finite field, with that spectrum's dispersion.", "check_against_measurements": {"summary": "Against measurements on dense films and bulk glasses of oxides and oxynitrides, this method's mean error, and its root-mean-square error in a change, were: density 1% low and 5% (45 cases); Young's modulus 18% low and 21% (29 cases); index 1% high and 3% (34 cases); dielectric constant κ 3% low and 37% (76 cases); Tauc gap 13% low and 23% (31 cases, and 1 with no value). Over amorphous materials of all sorts, they were 1% high and 2% for 50 bond lengths, and 1% high and 13% for 53 coordination numbers. No formation energy or thermal conductivity was compared.", "properties": {"density": {"bar": "met", "least_change_taken_as_resolved": "12%"}, "Young's modulus": {"bar": "missed, with an error in a change of 21% (23% among films), against a bar of 11% and 64% for predicting no change", "least_change_taken_as_resolved": "26%"}, "refractive index": {"bar": "missed, with an error in a change of 4.1% among films, against a bar of 3.5% and 19% for predicting no change", "least_change_taken_as_resolved": "7%"}, "dielectric constant κ": {"bar": "missed, with an error in a change of 37% (45% among films), against a bar of 15% and 90% for predicting no change", "least_change_taken_as_resolved": "57%"}, "Tauc gap": {"bar": "missed, with an error in a change of 23%, against a bar of 9% and 39% for predicting no change", "least_change_taken_as_resolved": "26%"}, "mean bond length": {"bar": "missed, with an error in a change of 2.7% among films, against a bar of 2% and 22% for predicting no change", "least_change_taken_as_resolved": "4%"}, "mean coordination number": {"bar": "missed, with an error in a change of 13% (15% among films), against a bar of 10% and 69% for predicting no change", "least_change_taken_as_resolved": "17%"}}}, "atoms_in_the_cell": {"Hf": 23, "La": 6, "N": 28, "O": 35, "Zr": 11}, "density_g_per_cm3": 8.202, "youngs_modulus_gpa": 163.093, "mean_coordination": 6.1, "mean_bond_length_angstrom": 2.211, "formation_energy_ev_per_atom": -2.791, "static_dielectric_constant": 27.302, "refractive_index": 2.471, "tauc_gap_ev": 2.951, "bulk_modulus_gpa": 137.88, "shear_modulus_gpa": 62.59, "electronic_dielectric_constant": 5.707, "hse06_gap_between_levels_at_gamma_ev": 3.012, "failures": [], "structure_from_the_learned_potential": {"cubic_cell_side_angstrom": 11.184, "positions_angstrom": {"Hf": [[0.756, 0.715, 2.071], [8.846, 1.512, 0.038], [8.881, 4.772, 5.634], [9.192, 3.316, 2.602], [3.742, 0.773, 1.333], [1.037, 2.918, 10.455], [3.592, 7.48, 5.51], [2.863, 9.329, 10.8], [0.357, 10.667, 5.197], [6.211, 4.319, 0.06], [10.355, 7.921, 10.418], [5.594, 1.206, 10.241], [7.953, 10.83, 8.754], [9.314, 4.805, 10.689], [9.697, 7.889, 7.411], [5.232, 10.617, 4.675], [11.095, 11.032, 9.749], [8.347, 6.851, 1.662], [1.302, 6.151, 1.251], [1.588, 9.064, 7.434], [5.679, 4.126, 4.643], [7.967, 1.13, 5.028], [4.575, 7.075, 2.473]], "La": [[7.0, 7.92, 4.714], [0.148, 7.412, 4.345], [6.876, 6.321, 8.511], [9.248, 10.183, 2.457], [0.768, 5.162, 7.573], [6.253, 9.136, 0.227]], "N": [[5.214, 4.842, 9.556], [10.469, 0.271, 0.635], [4.572, 5.488, 1.034], [4.549, 8.709, 4.067], [1.933, 6.233, 5.723], [4.951, 3.619, 6.44], [2.146, 7.297, 2.821], [0.302, 9.892, 3.208], [4.504, 5.923, 4.336], [9.522, 1.063, 9.235], [10.513, 6.339, 0.634], [7.763, 1.298, 7.093], [4.048, 3.375, 3.514], [3.912, 0.174, 3.256], [1.495, 1.012, 9.924], [0.839, 10.916, 7.433], [9.947, 0.757, 4.947], [6.554, 7.556, 2.181], [4.484, 10.87, 10.943], [2.124, 2.069, 1.17], [2.06, 9.067, 5.396], [7.833, 3.246, 10.204], [3.091, 9.805, 8.644], [1.426, 0.998, 4.276], [4.383, 2.023, 8.735], [7.39, 0.127, 10.699], [3.884, 0.512, 6.278], [5.02, 2.512, 0.637]], "O": [[4.57, 8.003, 9.969], [7.279, 10.552, 4.06], [1.868, 3.34, 5.482], [1.68, 4.611, 2.527], [4.812, 7.49, 7.097], [2.149, 7.335, 11.048], [6.041, 9.748, 6.32], [8.341, 1.6, 2.061], [10.231, 4.413, 4.085], [7.867, 7.533, 6.819], [6.88, 8.92, 9.077], [2.185, 10.497, 1.266], [9.565, 9.419, 8.923], [1.924, 3.211, 8.555], [5.869, 1.535, 4.871], [5.93, 0.03, 8.464], [10.182, 3.298, 6.549], [2.106, 4.628, 11.108], [10.909, 2.305, 2.825], [9.125, 7.72, 3.309], [8.155, 4.749, 1.636], [0.404, 7.625, 8.302], [10.168, 6.223, 6.234], [7.983, 4.466, 7.434], [0.707, 9.27, 10.437], [7.96, 3.118, 4.408], [7.229, 5.541, 4.799], [10.214, 3.275, 0.577], [10.58, 3.918, 9.327], [9.399, 6.565, 9.177], [10.414, 8.98, 5.937], [8.864, 8.537, 0.509], [4.001, 8.689, 1.325], [7.495, 6.029, 10.864], [2.841, 5.721, 8.557]], "Zr": [[2.614, 0.711, 8.217], [2.597, 4.909, 4.312], [3.428, 3.723, 1.534], [5.099, 9.285, 8.076], [8.927, 2.745, 8.169], [2.6, 9.401, 3.129], [3.269, 1.741, 4.681], [5.543, 1.568, 7.005], [3.714, 6.183, 10.299], [3.909, 3.939, 8.194], [0.03, 2.505, 4.83]]}}, "structure_relaxed_by_dft": {"cubic_cell_side_angstrom": 11.176, "positions_angstrom": {"Hf": [[0.768, 0.726, 2.086], [8.803, 1.516, 0.049], [8.864, 4.774, 5.629], [9.189, 3.334, 2.575], [3.736, 0.762, 1.343], [1.025, 2.907, 10.43], [3.63, 7.486, 5.551], [2.844, 9.329, 10.793], [0.356, 10.703, 5.191], [6.212, 4.343, 0.075], [10.433, 7.865, 10.41], [5.599, 1.196, 10.245], [7.956, 10.789, 8.755], [9.287, 4.785, 10.63], [9.714, 7.848, 7.455], [5.2, 10.62, 4.646], [11.052, 11.013, 9.806], [8.377, 6.837, 1.646], [1.28, 6.086, 1.271], [1.541, 9.083, 7.412], [5.702, 4.097, 4.635], [7.95, 1.132, 4.962], [4.627, 7.06, 2.476]], "La": [[7.012, 7.955, 4.717], [0.133, 7.423, 4.375], [6.846, 6.337, 8.48], [9.237, 10.145, 2.425], [0.797, 5.104, 7.516], [6.251, 9.102, 0.218]], "N": [[5.213, 4.857, 9.552], [10.448, 0.265, 0.664], [4.565, 5.472, 1.029], [4.562, 8.686, 4.051], [1.953, 6.251, 5.743], [5.017, 3.63, 6.448], [2.144, 7.172, 2.87], [0.319, 9.861, 3.22], [4.511, 5.928, 4.345], [9.491, 1.052, 9.252], [10.482, 6.285, 0.639], [7.769, 1.27, 7.05], [4.045, 3.403, 3.507], [3.826, 0.154, 3.276], [1.479, 0.991, 9.942], [0.847, 10.964, 7.387], [9.936, 0.79, 4.9], [6.579, 7.569, 2.164], [4.488, 10.842, 10.949], [2.128, 2.049, 1.14], [2.114, 9.082, 5.391], [7.816, 3.239, 10.203], [3.043, 9.824, 8.628], [1.401, 1.048, 4.265], [4.409, 2.019, 8.724], [7.38, 0.094, 10.697], [3.864, 0.568, 6.259], [5.022, 2.494, 0.652]], "O": [[4.514, 8.012, 9.964], [7.261, 10.537, 4.034], [1.856, 3.406, 5.45], [1.653, 4.523, 2.503], [4.856, 7.499, 7.131], [2.093, 7.313, 11.073], [5.962, 9.789, 6.317], [8.319, 1.602, 2.086], [10.204, 4.454, 4.054], [7.886, 7.603, 6.817], [6.862, 8.903, 9.078], [2.185, 10.476, 1.279], [9.583, 9.406, 8.947], [1.949, 3.135, 8.534], [5.856, 1.564, 4.833], [5.939, 0.034, 8.469], [10.19, 3.296, 6.523], [2.104, 4.61, 11.084], [10.909, 2.335, 2.786], [9.119, 7.708, 3.318], [8.11, 4.742, 1.612], [0.428, 7.595, 8.366], [10.158, 6.218, 6.236], [8.003, 4.467, 7.449], [0.727, 9.275, 10.451], [7.949, 3.146, 4.394], [7.217, 5.566, 4.83], [10.177, 3.266, 0.556], [10.594, 3.902, 9.299], [9.4, 6.544, 9.184], [10.547, 8.97, 6.056], [8.897, 8.506, 0.501], [3.956, 8.636, 1.341], [7.464, 6.04, 10.844], [2.833, 5.683, 8.551]], "Zr": [[2.531, 0.802, 8.19], [2.594, 5.003, 4.256], [3.43, 3.705, 1.521], [5.057, 9.317, 8.114], [8.934, 2.707, 8.113], [2.606, 9.335, 3.109], [3.255, 1.785, 4.67], [5.547, 1.552, 6.997], [3.669, 6.176, 10.292], [3.95, 3.932, 8.185], [0.043, 2.553, 4.785]]}}, "run_times": ["melt and quench on the learned potential PET-MAD-S 1.6 (with VASP's single points, to correct its pressure), 6 runs (101 to 103 atoms): 7,022 to 10,870 s each on 4 vCPUs (AMD EPYC).", "r²SCAN+rVV10 relaxation in VASP, 6 runs (101 to 103 atoms): 782 to 4,512 s each on 16 vCPUs (AMD EPYC).", "r²SCAN response to a field in VASP, 4 runs (101 to 103 atoms): 3,654 to 5,945 s each on 16 vCPUs (AMD EPYC).", "r²SCAN+rVV10 force constants in VASP, 4 runs (101 to 103 atoms): 813 to 1,852 s each on 16 vCPUs (AMD EPYC, Intel Xeon).", "r²SCAN+rVV10 elastic constants in VASP, 6 runs (101 to 103 atoms): 1,206 to 2,744 s each on 16 vCPUs (AMD EPYC, Intel Xeon).", "HSE06 levels in VASP, 4 runs (101 to 103 atoms): 379 to 656 s each on 16 vCPUs (AMD EPYC).", "r²SCAN optical spectrum in VASP, 4 runs (101 to 103 atoms): 1,246 to 1,779 s each on 16 vCPUs (AMD EPYC).", "r²SCAN response to a field in VASP (again, by damped steps, as the Born charges had missed their sum rule) (101 atoms): 3,484 s on 16 vCPUs (Intel Xeon)."]}